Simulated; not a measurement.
{"formula": "In4As3P", "space_group": "Pmm2", "property": "piezoelectric response", "method": {"name": "r²SCAN+rVV10, from the Berry phases and stresses of strained cells, the Born charges and the vibrations at Γ, at 0 K, with the response to a field in r²SCAN", "program": "dft", "known_error": "In our tests of r²SCAN on three crystals like wurtzite, d₃₃ was 2 to 20% from the measured one, and a soft crystal's coefficients, or those whose electrons' and atoms' parts largely cancel, can be much further off."}, "notes": ["The coefficients are the independent ones of one domain, in Voigt's notation, with x along a and y in the plane of a and b. e is for a held strain, and d for a free crystal."], "caution": "Some of these results are doubtful; see the notes after them.", "values": {"largest_longitudinal_e_C_per_m2": 0.06, "largest_longitudinal_d_pC_per_N": 0.8, "largest_shear_d_pC_per_N": 1.4, "size_of_hydrostatic_d_pC_per_N": 0.0, "largest_longitudinal_g_mV_m_per_N": 6.1, "largest_thickness_coupling_k2_percent": 0.0, "largest_shear_thickness_coupling_k2_percent": 0.1, "largest_clamped_film_e31f_C_per_m2": 0.06, "largest_harvesting_figure_GPa": 0.0, "e_C_per_m2": {"e15": -0.06, "e24": 0.06, "e31": -0.05, "e32": 0.06, "e33": 0.0}, "d_pC_per_N": {"d15": -1.4, "d24": 1.4, "d31": -0.7, "d32": 0.7, "d33": -0.1}, "elastic_constants_GPa": {"C11": 109, "C12": 28.9, "C13": 50.0, "C22": 109, "C23": 50.0, "C33": 88.3, "C44": 40.0, "C55": 40.0, "C66": 19.2}}, "structure": {"cell": {"a": 4.264, "b": 8.531, "c": 6.032}, "sites": [["In", "1a", 0, 0, 0], ["In", "1b", 0, 0.5, 0.0153], ["In", "2h", 0.5, 0.2559, 0.4997], ["As", "1c", 0.5, 0, 0.2544], ["As", "2g", 0, 0.2536, 0.7538], ["P", "1d", 0.5, 0.5, 0.2533]], "relaxed_in": "r²SCAN+rVV10", "starting_structure": "a calculated one from the Materials Project"}, "ground_state": {"method": "r²SCAN+rVV10", "program": "dft", "energy_above_hull_meV_per_atom": 2, "magnetic_order": "none"}, "notes_on_the_results": {"notes": ["The longitudinal e is largest in size along (x, y, z) = (0.81, 0.00, 0.58), at −0.06 C/m². Of that, −0.96 comes from the electrons with the atoms held, and +0.90 from the atoms' shifts.", "A plate's most nearly longitudinal thickness vibration has a coupling k² of under 0.1%, however the plate is cut. A shear thickness vibration's k² is up to 0.1%, with the normal along a.", "In a film that its substrate holds in the plane, the transverse coefficient e₃₁,f, which is the charge on its faces for a stretch in the plane, is up to 0.06 C/m² in size, with the film's normal along c. The harvesting figure e₃₁,f²/ε is under 0.1 GPa.", "In size, the largest longitudinal d is 0.8 pC/N, along (x, y, z) = (0.81, 0.00, 0.58). The largest voltage coefficient g of a plate with electrodes on its faces, which is d over the free crystal's permittivity, both along its normal, is 6.1 mV m/N, along (x, y, z) = (0.81, 0.00, 0.59). The largest shear coefficient of any cut is 1.4 pC/N in size, with the field along a, and the shear in a plane that contains the field. The hydrostatic coefficient, which is the polarisation that an equal pressure on all sides gives, is 0.0 pC/N in size. For a field along the polar axis, in whichever sense gives the larger result, the least of the three principal strain coefficients is −0.7 pC/N. That is no further from zero than its error of 0.8 pC/N, so its sign isn't settled.", "No total e here reaches 0.1 C/m², and two programs' values can differ by 0.02 C/m², so e and the figures that follow from it are rough.", "The remaining notes are on the crystal's structure and ground state.", "In r²SCAN+rVV10, a gap as narrow as this crystal's is often half the real one, or less."]}, "run_times": {"this_property": ["r²SCAN+rVV10 finite-difference Γ-point phonons with their ground state (8 atoms, 180 k-points): 2.3 min on 16 vCPUs (AMD EPYC).", "r²SCAN DFPT permittivity and Born charges with their ground state (8 atoms, 180 k-points, 2,520-point k-mesh for the field's response in a reduced basis): 3.6 min on 16 vCPUs (AMD EPYC).", "r²SCAN+rVV10 single point with Berry-phase polarisation, 7 runs (8 atoms, 528 k-points): 33 to 95 s each on 16 vCPUs, summing to 5.3 min.", "Together these used 3.0 vCPU-hours."]}}